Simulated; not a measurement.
{"formula": "Mg2CdTe3", "space_group": "Cc", "property": "point defect", "of": {"defect": "In on Cd's site"}, "method": {"name": "r²SCAN+rVV10 supercell at one k-point, searched from several starting structures in PBEsol, corrected for its size, and set against HSE06's band edges", "program": "VASP 6.6.1, with our DFT code for the band edges and the permittivity, and pydefect 0.10.1 for the correction", "known_error": "Twenty donors' levels were 0.15 eV from measured ones on average, but the seven deeper than 0.1 eV were 0.4 off and the worst 1.4; formation energies were 0.5 eV off for Schottky and Frenkel pairs, nearly all in halides, and a like calculation of neutral oxygen vacancies was 0.8 eV off."}, "notes": ["Charges from +1 to −1 were calculated, in a supercell of 48 atoms whose images lie 12.1 Å apart. There, at one mean-value k-point, away from Γ, VASP relaxed ten defect structures with PBEsol, and then, with r²SCAN+rVV10, the best at each charge that the defect held. A relaxation stops, often at its first step in the second functional, once it is predicted to gain under 4 meV more in the first or 8 meV in the second, and that gain is counted. One that runs out of steps may have up to 50 meV left. The size correction (after Kumagai and Oba) uses a static permittivity of 8.1 to 8.2 by axis.", "The remaining notes are on the crystal's structure and ground state.", "The gap in r²SCAN+rVV10 is typically 20 to 30% too narrow, by our tests.", "With spin–orbit coupling a gap in r²SCAN+rVV10 is usually too narrow, so it needn't be nearer the real one than the gap without."], "caution": "Some of these results are doubtful; see the notes after them.", "values": {"host_band_gap_eV": 2.71, "stable_charges": null, "transition_levels": [{"charges": "+1/0", "above_valence_band_eV": null, "below_conduction_band_eV": null}, {"charges": "0/-1", "above_valence_band_eV": null, "below_conduction_band_eV": null}], "formation_energy_with_fermi_level_at_valence_band_top_eV": {"+1": -1.12, "0": null, "-1": 3.16}, "formation_energy_with_fermi_level_in_mid_gap_eV": null, "growth_for_these_energies": {"favours_the_defect": "most", "chemical_potentials_from_elements_at_0_K_eV": {"In": -0.01, "Cd": -0.16}, "in_equilibrium_with": ["solid MgTe from the Materials Project", "solid InTe (structure by analogy)"]}, "unpaired_electrons": {"+1": 0, "0": 1, "-1": 0}}, "structure": {"cell": {"a": 7.914, "b": 13.713, "c": 7.921, "beta": 109.45}, "sites": [["Mg", "4a", 0, 0.0831, 0], ["Mg", "4a", 0.0017, 0.2495, 0.5001], ["Cd", "4a", 0.0016, 0.4161, 1.0007], ["Te", "4a", 0.3733, 0.0853, 0.122], ["Te", "4a", 0.3748, 0.2524, 0.6272], ["Te", "4a", 0.3806, 0.4166, 0.1272]], "relaxed_in": "r²SCAN+rVV10", "starting_structure": "a calculated one from the Alexandria database"}, "ground_state": {"method": "r²SCAN+rVV10", "program": "our DFT code", "energy_above_hull_meV_per_atom": 2, "magnetic_order": "none"}, "notes_on_the_results": {"notes": ["Aligned by the mean electrostatic potential, HSE06's valence-band top lies 0.26 eV below r²SCAN+rVV10's, and its conduction-band bottom 0.06 eV above r²SCAN+rVV10's, whose gap is 2.39 eV with the supercell's settings. These values leave out spin–orbit coupling, which narrows the ground state's gap by 0.26 eV. Unless it is said below, a deep level stays put while those edges move, so its depth changes by that edge's shift.", "The charges' crossing (+1/−1) lies 2.14 eV above the valence-band top.", "At a charge of +1, it has 4 Te at 2.84 Å, where Cd had 4 Te at 2.83 Å. At a charge of −1, it has 3 Te at 3.04 Å, 2 Mg at 3.19 to 3.27 Å and 1 Cd at 3.32 Å, where Cd had 4 Te at 2.83 Å (of which 1 Te is now 4.36 Å away), and lies 2.0 Å off the site. At a charge of 0 the defect has the localised electron. 38% of its orbital is on one In, with 52% in all on four Te nearby. The In's 4 bonds to Te, of 2.84 Å, lengthen by 0.13 Å.", "These energies put the crystal 2 meV per atom above its competing phases of other formulas, which is within the functional's error, so it is taken as level with them, which narrows the chemical potentials' range or fixes them.", "The following capture's numbers are only for information, and aren't settled, since the energy of one of its two charges isn't. At a charge of 0 the defect can capture a hole from the valence-band top, which frees 1.80 eV. The atoms then move, by 4.0 amu^½ Å in mass-weighted distance, and give 0.43 eV to phonons, so the emission peaks at 1.37 eV. Of that relaxation, 0.08 eV is the correction for the cell's size, mostly for the ions' polarisation beyond it. The motion and its forces are only those within the cell. By the forces that set off that motion, the phonons' mean energy is 19 meV, and so the Huang–Rhys factor is 23. That makes the band 0.21 eV wide at half its height in the cold, and 0.36 eV at 300 K. The two states' parabolas cross 1.1 eV up, which is the classical barrier to capture without light. Any error in HSE06's gap passes into these energies.", "At a charge of 0 the electron is loosely trapped. In our tests such ones came out up to 1.1 eV deeper than in HSE06, so that charge's energy and levels aren't settled. That charge may be the lowest in mid-gap, so the energy there isn't settled.", "These numbers aren't settled, and are only for information. The charges that came out stable are +1, 0 and −1. With the Fermi level at the valence-band top, the formation energy came out at 0.68 eV at a charge of 0. A localised carrier's energy is from an orbital of the distorted cell without it, and moves with its band edge from r²SCAN to HSE06. Counted from the valence-band top, the runs put the level (+1/0) at 1.80 eV and the level (0/−1) at 2.48 eV. In mid-gap the formation energy came out at 0.23 eV.", "With the Fermi level less than 1.12 eV above the valence-band top its energy is below zero, so it would form until it had pushed the Fermi level back.", "At a charge of −1 it has moved so far that it is really an interstitial beside a vacancy. Only the nearest neighbours are listed, so longer bonds may be left out. HSE06 often makes so wide a gap too narrow, by a few tenths of an eV or, in the widest, by over 2 eV, so levels may lie further from one edge or both than is given, and one just inside the true gap may be missed. The edges' error also passes into the formation energies of charged states, and of those with a shallow or localised carrier."]}, "run_times": {"this_property": ["Our DFT code, r²SCAN single point, 2 runs (12 atoms): 36 s (3×3×3 k-mesh) and 56 s (96 k-points) on 4 vCPUs (Intel Xeon Platinum 8488C).", "Our DFT code, r²SCAN single point with band energies, 3 runs (12 atoms): from 12 s (3×3×3 k-mesh, bands at 5 k-points) to 37 s (3×3×3 k-mesh, bands at 80 k-points) on 4 vCPUs (AMD EPYC), summing to 81 s.", "Our DFT code, HSE06 single point with band energies (12 atoms, 3×3×3 k-mesh, bands at 1 k-point): 86 s on 16 vCPUs (AMD EPYC).", "Our DFT code, r²SCAN DFPT Γ-point phonons, permittivity and Born charges with their ground state (12 atoms, 36 k-points, further k-points of its own for the field's response): 77 s on 16 vCPUs (AMD EPYC).", "pydefect, finite-size charge corrections, 14 runs: 2 to 3 s each on 4 vCPUs (AMD EPYC), summing to 34 s.", "Its runs, timed or not, include those on the perfect crystal, and any on an element, but not those behind its hull of competing phases."]}}